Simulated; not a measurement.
{"material": "amorphous Mg₀.₇Hf₀.₃O₀.₉₅N₀.₂₄ on Si", "family": "amorphous insulators on silicon, germanium and other cubic channels", "design": {"channel": "Si", "host": "Mg", "guest": "Hf", "share": 0.3, "nitrogen": 0.2}, "what": "one periodic stack of amorphous Mg₀.₇Hf₀.₃O₀.₉₅N₀.₂₄ and Si(001), with two interfaces", "formula": "Hf19Mg44N18O71Si88", "method": "A stack is periodic, with two abrupt interfaces on Si(001), and has no native oxide, interlayer, hydrogen or fixed charge. The insulator has just enough extra anions to take the electrons of the faces' cut bonds. The insulator was melted and quenched between the faces by the learned potential PET-MAD, with every mass set to 25 u, under restraints that keep the channel whole, its back bonds free of anions, the anions apart and the film unpolarised. Then r²SCAN relaxed it for up to about eight steps at one k-point, with the channel's inner planes held, and lined up the two sides by the potentials at their atoms. The insulator's edges are medians over 6 cells of the glass alone, which PET-MAD quenched and r²SCAN relaxed. They are from PBE0 with 1/ε∞ of exact exchange, in one snapshot of PET-MAD's zero-point and 300 K vibrations. The channel's edges are HSE06's at r²SCAN's lattice, with the valence edge raised as spin–orbit coupling raises r²SCAN's. The code is our DFT code, but for the channel's lattice and spin–orbit shift and the glass's ε∞, which are VASP's.", "check_against_measurements": {"summary": "This method failed its check, against internal photoemission from one group on 12 channels and photoemission from seven groups on silicon. Between channels, a change in the insulator's conduction edge over the channel's valence edge was 0.68 eV off (root mean square), where 0.5 was allowed and predicting no change gives 0.70. A change of insulator was 0.69 eV off for electrons, against 0.64, and 0.87 for holes, against 0.92. Without silica, both were about twice as far off as predicting no change. Against internal photoemission, the conduction edges of insulators other than silica lay 0.5 eV too low on silicon, on average, and 0.5 eV too high on germanium. Barriers for holes were 0.7 eV too high on average, and Al₂O₃'s and HfO₂'s on silicon 0.9 to 2.3 eV too high. Nine of the alloy channels weren't compared, SiGe among them. The channel's gap, which the barrier for electrons subtracts, is unchecked, as are the density, the permittivity and the bonds.", "properties": {}}, "caveats": ["The potential feels no long-range field, and it sets where the ions near the interface end up, and so the interface's dipole. Melting eight pairs again in r²SCAN moved their mean barriers by up to 0.7 eV, and the standard errors leave that out.", "A stack has a gap if r²SCAN gives it over 0.3 eV at its one k-point. The others are averaged in, and the mean is unsound if they are the majority.", "By our own rule, a cell is partly crystallised if its cations' strongest Bragg peak is over half a perfect crystal's. Glassy ones have 0.15 to 0.4 of it, and some lie between.", "The hybrid's gaps of these glasses can miss those of real films by about 2 eV either way. Silica's is 9.9 eV against a measured 8.9 (Afanas'ev and Stesmans, 2000)."], "against_photoemission": "This very pair wasn't compared. In the check's MgO on Si, the insulator's conduction edge over the channel's valence edge is 0.80 eV below one group's measured value, and the barrier for holes is 0.31 eV above what follows from that group's gap of the insulator. Nitrogen moves the valence edge, and this design may miss by another amount.", "this_stack": {"electron_barrier_ev": 1.983, "hole_barrier_ev": 1.545, "r2scan_gap_at_one_k_point_ev": 0.398}, "mean_of_all_stacks": {"electron_barrier_ev": 1.097, "hole_barrier_ev": 2.432, "percent_with_a_gap": 90.0}, "partly_crystallised": false, "strongest_bragg_peak_of_the_cations": 0.144, "mean_atom_of_the_channel_faces": {"bonds_to_insulator_anions": 1.875, "bonds_to_insulator_cations": 0.312, "bonds_along_the_face": 0.125, "share_with_under_four_bonds": 0.062}, "largest_force_left_ev_angstrom": 0.048, "quench_ps": 14.1, "structure_from_learned_potential": {"lattice_angstrom": [[10.88, 0.0, 0.0], [0.0, 10.88, 0.0], [0.0, 0.0, 31.726]], "sites_fractional": [["Si", 0.0164, 0.033, 0.4364], ["Si", 0.2324, 0.2359, 0.4229], ["Si", 0.0306, 0.5098, 0.4328], ["Si", 0.2566, 0.7088, 0.4421], ["Si", 0.5263, 0.028, 0.4282], ["Si", 0.7269, 0.2504, 0.4307], ["Si", 0.5436, 0.5493, 0.4199], ["Si", 0.7075, 0.7123, 0.4249], ["Si", 0.1227, 0.3771, 0.3823], ["Si", 0.3783, 0.1237, 0.3848], ["Si", 0.133, 0.8722, 0.3974], ["Si", 0.3767, 0.6337, 0.3838], ["Si", 0.6283, 0.3832, 0.383], ["Si", 0.8772, 0.1343, 0.3894], ["Si", 0.625, 0.8762, 0.3854], ["Si", 0.8815, 0.6238, 0.39], ["Si", 0.9966, 0.2506, 0.3422], ["Si", 0.248, 0.9926, 0.346], ["Si", 0.005, 0.7554, 0.3477], ["Si", 0.2534, 0.5024, 0.3423], ["Si", 0.5004, 0.2534, 0.3424], ["Si", 0.7546, 0.0041, 0.3446], ["Si", 0.5, 0.7566, 0.3414], ["Si", 0.7601, 0.5041, 0.3428], ["Si", 0.125, 0.125, 0.3001], ["Si", 0.375, 0.375, 0.3001], ["Si", 0.125, 0.625, 0.3001], ["Si", 0.375, 0.875, 0.3001], ["Si", 0.625, 0.125, 0.3001], ["Si", 0.875, 0.375, 0.3001], ["Si", 0.625, 0.625, 0.3001], ["Si", 0.875, 0.875, 0.3001], ["Si", 0.0, 0.0, 0.2572], ["Si", 0.25, 0.25, 0.2572], ["Si", 0.0, 0.5, 0.2572], ["Si", 0.25, 0.75, 0.2572], ["Si", 0.5, 0.0, 0.2572], ["Si", 0.75, 0.25, 0.2572], ["Si", 0.5, 0.5, 0.2572], ["Si", 0.75, 0.75, 0.2572], ["Si", 0.125, 0.375, 0.2143], ["Si", 0.375, 0.125, 0.2143], ["Si", 0.125, 0.875, 0.2143], ["Si", 0.375, 0.625, 0.2143], ["Si", 0.625, 0.375, 0.2143], ["Si", 0.875, 0.125, 0.2143], ["Si", 0.625, 0.875, 0.2143], ["Si", 0.875, 0.625, 0.2143], ["Si", 0.0, 0.25, 0.1715], ["Si", 0.25, 0.0, 0.1715], ["Si", 0.0, 0.75, 0.1715], ["Si", 0.25, 0.5, 0.1715], ["Si", 0.5, 0.25, 0.1715], ["Si", 0.75, 0.0, 0.1715], ["Si", 0.5, 0.75, 0.1715], ["Si", 0.75, 0.5, 0.1715], ["Si", 0.125, 0.125, 0.1286], ["Si", 0.375, 0.375, 0.1286], ["Si", 0.125, 0.625, 0.1286], ["Si", 0.375, 0.875, 0.1286], ["Si", 0.625, 0.125, 0.1286], ["Si", 0.875, 0.375, 0.1286], ["Si", 0.625, 0.625, 0.1286], ["Si", 0.875, 0.875, 0.1286], ["Si", 0.9918, 0.0035, 0.0817], ["Si", 0.248, 0.2522, 0.0859], ["Si", 0.0069, 0.4956, 0.0881], ["Si", 0.243, 0.7565, 0.0864], ["Si", 0.5035, 0.9974, 0.0862], ["Si", 0.7441, 0.2484, 0.0827], ["Si", 0.4997, 0.5004, 0.0842], ["Si", 0.7507, 0.7503, 0.0842], ["Si", 0.1322, 0.3829, 0.0419], ["Si", 0.3736, 0.1229, 0.0463], ["Si", 0.1119, 0.8673, 0.0399], ["Si", 0.3767, 0.6396, 0.0453], ["Si", 0.6115, 0.3682, 0.0381], ["Si", 0.865, 0.129, 0.0349], ["Si", 0.6246, 0.8775, 0.0395], ["Si", 0.8822, 0.6153, 0.0469], ["Si", 0.9778, 0.2912, 0.0001], ["Si", 0.2624, 0.9832, 0.0062], ["Si", 0.015, 0.7082, 0.9965], ["Si", 0.2444, 0.5354, 0.0019], ["Si", 0.4868, 0.2256, 0.9941], ["Si", 0.7123, 0.0168, 0.9891], ["Si", 0.4699, 0.7792, 0.9974], ["Si", 0.7694, 0.48, 0.0048], ["Mg", 0.7275, 0.7795, 0.8516], ["O", 0.9678, 0.5239, 0.732], ["O", 0.9277, 0.9895, 0.7375], ["Mg", 0.0243, 0.5513, 0.6695], ["Mg", 0.4463, 0.7524, 0.6847], ["O", 0.2778, 0.3058, 0.4647], ["Hf", 0.6112, 0.2454, 0.688], ["Hf", 0.8565, 0.6566, 0.7597], ["N", 0.4112, 0.6428, 0.5894], ["Hf", 0.6621, 0.8996, 0.701], ["O", 0.4912, 0.4985, 0.4646], ["Mg", 0.3698, 0.2985, 0.5533], ["O", 0.8379, 0.5477, 0.8118], ["N", 0.0463, 0.953, 0.5699], ["Hf", 0.3642, 0.4972, 0.7176], ["Mg", 0.0698, 0.5747, 0.5147], ["O", 0.7307, 0.7687, 0.4713], ["O", 0.4089, 0.9342, 0.8969], ["Mg", 0.1137, 0.2748, 0.6736], ["O", 0.39, 0.5934, 0.7711], ["O", 0.1243, 0.1443, 0.4448], ["N", 0.4065, 0.2474, 0.9475], ["N", 0.01, 0.7491, 0.784], ["Hf", 0.4912, 0.2952, 0.8896], ["N", 0.5142, 0.8275, 0.7374], ["Mg", 0.9046, 0.2876, 0.9201], ["N", 0.0174, 0.3891, 0.6358], ["O", 0.3333, 0.5006, 0.9604], ["Mg", 0.1065, 0.3225, 0.5819], ["Mg", 0.8493, 0.2255, 0.8283], ["Mg", 0.6251, 0.4238, 0.7759], ["O", 0.111, 0.8761, 0.8847], ["O", 0.6336, 0.1319, 0.4406], ["O", 0.1653, 0.5009, 0.8134], ["Hf", 0.3875, 0.0538, 0.8448], ["Mg", 0.3739, 0.2197, 0.7451], ["O", 0.2179, 0.1988, 0.7759], ["Mg", 0.885, 0.3501, 0.7443], ["Mg", 0.8568, 0.0947, 0.6896], ["N", 0.5698, 0.8615, 0.6459], ["O", 0.1454, 0.6639, 0.5637], ["Mg", 0.2425, 0.9461, 0.9158], ["Mg", 0.9203, 0.0657, 0.5382], ["O", 0.3419, 0.9428, 0.5651], ["Mg", 0.3131, 0.0189, 0.6744], ["Hf", 0.0956, 0.0839, 0.7514], ["O", 0.7057, 0.5766, 0.9712], ["Mg", 0.7635, 0.0332, 0.8806], ["O", 0.2131, 0.0528, 0.9636], ["N", 0.2081, 0.1349, 0.6398], ["O", 0.4097, 0.4644, 0.5336], ["Mg", 0.7228, 0.7554, 0.9484], ["O", 0.271, 0.3478, 0.7009], ["Mg", 0.1671, 0.7809, 0.6802], ["Mg", 0.123, 0.602, 0.7621], ["O", 0.6794, 0.0856, 0.7198], ["N", 0.1336, 0.6204, 0.9751], ["O", 0.0528, 0.0098, 0.8088], ["O", 0.7997, 0.9503, 0.6563], ["Hf", 0.2196, 0.2245, 0.9301], ["Mg", 0.3521, 0.2615, 0.6494], ["O", 0.3094, 0.3865, 0.6073], ["Hf", 0.8336, 0.3856, 0.6337], ["Mg", 0.2601, 0.5345, 0.5745], ["Hf", 0.5541, 0.6956, 0.784], ["O", 0.972, 0.4428, 0.4743], ["O", 0.3705, 0.3396, 0.8455], ["O", 0.2211, 0.9683, 0.726], ["Mg", 0.3814, 0.939, 0.7606], ["O", 0.6691, 0.5827, 0.7507], ["Hf", 0.0108, 0.7751, 0.5784], ["O", 0.8678, 0.8879, 0.8612], ["O", 0.0271, 0.7276, 0.6461], ["O", 0.0452, 0.2359, 0.9571], ["Mg", 0.6785, 0.5577, 0.6906], ["Mg", 0.4634, 0.4847, 0.6192], ["Mg", 0.1452, 0.8452, 0.8228], ["Mg", 0.9648, 0.7791, 0.8974], ["O", 0.4397, 0.145, 0.6907], ["N", 0.7119, 0.949, 0.9407], ["N", 0.8749, 0.3936, 0.9763], ["N", 0.7328, 0.0649, 0.5578], ["O", 0.3153, 0.8435, 0.6543], ["N", 0.3538, 0.7263, 0.484], ["Mg", 0.4472, 0.7614, 0.8882], ["O", 0.7552, 0.2067, 0.6465], ["Mg", 0.6659, 0.2267, 0.5854], ["Hf", 0.4384, 0.8201, 0.5997], ["O", 0.4994, 0.356, 0.7357], ["Mg", 0.6117, 0.1023, 0.5111], ["Mg", 0.8652, 0.3527, 0.5191], ["O", 0.7463, 0.7915, 0.7896], ["Hf", 0.9875, 0.4852, 0.8393], ["O", 0.5375, 0.3215, 0.6358], ["O", 0.5372, 0.2449, 0.5393], ["O", 0.487, 0.5702, 0.6776], ["Mg", 0.4069, 0.8884, 0.5104], ["Mg", 0.2993, 0.4724, 0.4834], ["Hf", 0.1979, 0.0468, 0.5832], ["O", 0.5632, 0.5253, 0.8232], ["O", 0.9, 0.15, 0.8829], ["O", 0.5922, 0.4344, 0.907], ["N", 0.5674, 0.8094, 0.5493], ["O", 0.9307, 0.68, 0.5257], ["O", 0.7636, 0.6651, 0.8948], ["O", 0.3118, 0.9067, 0.8157], ["O", 0.9866, 0.2376, 0.5387], ["O", 0.6521, 0.5625, 0.5273], ["O", 0.459, 0.0943, 0.7848], ["Mg", 0.5288, 0.5365, 0.9521], ["Mg", 0.6412, 0.1298, 0.783], ["O", 0.2283, 0.1905, 0.5475], ["O", 0.7404, 0.291, 0.7838], ["Mg", 0.5851, 0.3961, 0.5085], ["N", 0.5577, 0.13, 0.8715], ["O", 0.7769, 0.7499, 0.7069], ["O", 0.9982, 0.317, 0.8136], ["O", 0.4858, 0.0042, 0.4763], ["O", 0.9932, 0.2123, 0.7163], ["Mg", 0.1924, 0.3026, 0.8271], ["N", 0.8161, 0.7852, 0.5881], ["Hf", 0.1973, 0.5561, 0.9139], ["N", 0.2282, 0.1258, 0.877], ["Mg", 0.5385, 0.0281, 0.9262], ["Mg", 0.3707, 0.5176, 0.829], ["O", 0.3284, 0.6284, 0.8792], ["O", 0.7345, 0.3117, 0.4774], ["Hf", 0.751, 0.715, 0.5312], ["O", 0.5148, 0.7235, 0.9507], ["O", 0.7758, 0.0575, 0.8138], ["O", 0.2135, 0.617, 0.7066], ["O", 0.7411, 0.3817, 0.6997], ["O", 0.9477, 0.0091, 0.479], ["O", 0.861, 0.4205, 0.8828], ["O", 0.1662, 0.4299, 0.5325], ["O", 0.3646, 0.8845, 0.9844], ["O", 0.1607, 0.3828, 0.8981], ["Hf", 0.4777, 0.6386, 0.5275], ["Hf", 0.8882, 0.9196, 0.7944], ["Mg", 0.8463, 0.7462, 0.6505], ["Mg", 0.7013, 0.5135, 0.8641], ["Mg", 0.872, 0.5524, 0.9288], ["O", 0.554, 0.7761, 0.8407], ["O", 0.7764, 0.3703, 0.5747], ["O", 0.8103, 0.5641, 0.6485], ["O", 0.5955, 0.122, 0.9808], ["Hf", 0.7084, 0.9281, 0.5996], ["N", 0.1545, 0.5918, 0.4535], ["Mg", 0.0435, 0.0461, 0.8697], ["O", 0.0296, 0.6057, 0.89], ["O", 0.9194, 0.7374, 0.9572], ["Mg", 0.1272, 0.2668, 0.5022]]}, "structure_after_r2scan": {"lattice_angstrom": [[10.88, 0.0, 0.0], [0.0, 10.88, 0.0], [0.0, 0.0, 31.726]], "sites_fractional": [["Si", 0.02, 0.0336, 0.4372], ["Si", 0.2355, 0.2336, 0.4234], ["Si", 0.0319, 0.5068, 0.4344], ["Si", 0.2635, 0.6995, 0.4456], ["Si", 0.5278, 0.0249, 0.4286], ["Si", 0.7282, 0.2463, 0.4317], ["Si", 0.5494, 0.5491, 0.4222], ["Si", 0.7105, 0.7119, 0.4255], ["Si", 0.1241, 0.3749, 0.3835], ["Si", 0.3801, 0.1218, 0.3855], ["Si", 0.1325, 0.8733, 0.3945], ["Si", 0.38, 0.6295, 0.3836], ["Si", 0.629, 0.381, 0.3829], ["Si", 0.8781, 0.1329, 0.3884], ["Si", 0.6265, 0.8743, 0.3859], ["Si", 0.883, 0.6212, 0.3911], ["Si", 0.9984, 0.2511, 0.3423], ["Si", 0.2496, 0.9944, 0.3453], ["Si", 0.0039, 0.7524, 0.3477], ["Si", 0.2518, 0.5016, 0.3431], ["Si", 0.5004, 0.2522, 0.343], ["Si", 0.7543, 0.0024, 0.3448], ["Si", 0.5004, 0.7566, 0.3417], ["Si", 0.7605, 0.504, 0.3431], ["Si", 0.125, 0.125, 0.3001], ["Si", 0.375, 0.375, 0.3001], ["Si", 0.125, 0.625, 0.3001], ["Si", 0.375, 0.875, 0.3001], ["Si", 0.625, 0.125, 0.3001], ["Si", 0.875, 0.375, 0.3001], ["Si", 0.625, 0.625, 0.3001], ["Si", 0.875, 0.875, 0.3001], ["Si", 0.0, 0.0, 0.2572], ["Si", 0.25, 0.25, 0.2572], ["Si", 0.0, 0.5, 0.2572], ["Si", 0.25, 0.75, 0.2572], ["Si", 0.5, 0.0, 0.2572], ["Si", 0.75, 0.25, 0.2572], ["Si", 0.5, 0.5, 0.2572], ["Si", 0.75, 0.75, 0.2572], ["Si", 0.125, 0.375, 0.2143], ["Si", 0.375, 0.125, 0.2143], ["Si", 0.125, 0.875, 0.2143], ["Si", 0.375, 0.625, 0.2143], ["Si", 0.625, 0.375, 0.2143], ["Si", 0.875, 0.125, 0.2143], ["Si", 0.625, 0.875, 0.2143], ["Si", 0.875, 0.625, 0.2143], ["Si", 0.0, 0.25, 0.1715], ["Si", 0.25, 0.0, 0.1715], ["Si", 0.0, 0.75, 0.1715], ["Si", 0.25, 0.5, 0.1715], ["Si", 0.5, 0.25, 0.1715], ["Si", 0.75, 0.0, 0.1715], ["Si", 0.5, 0.75, 0.1715], ["Si", 0.75, 0.5, 0.1715], ["Si", 0.125, 0.125, 0.1286], ["Si", 0.375, 0.375, 0.1286], ["Si", 0.125, 0.625, 0.1286], ["Si", 0.375, 0.875, 0.1286], ["Si", 0.625, 0.125, 0.1286], ["Si", 0.875, 0.375, 0.1286], ["Si", 0.625, 0.625, 0.1286], ["Si", 0.875, 0.875, 0.1286], ["Si", 0.9928, 0.0019, 0.0822], ["Si", 0.2485, 0.2509, 0.0863], ["Si", 0.0078, 0.4946, 0.0882], ["Si", 0.2438, 0.7554, 0.0868], ["Si", 0.5037, 0.9964, 0.0865], ["Si", 0.7453, 0.2462, 0.0831], ["Si", 0.501, 0.4985, 0.0849], ["Si", 0.7515, 0.7489, 0.0848], ["Si", 0.1329, 0.3793, 0.0421], ["Si", 0.3718, 0.1201, 0.0468], ["Si", 0.1108, 0.8637, 0.0403], ["Si", 0.3774, 0.6361, 0.0466], ["Si", 0.6101, 0.3642, 0.039], ["Si", 0.8655, 0.1252, 0.0353], ["Si", 0.6251, 0.8741, 0.0404], ["Si", 0.8806, 0.6131, 0.0474], ["Si", 0.9779, 0.2863, 0.001], ["Si", 0.2627, 0.9784, 0.007], ["Si", 0.0146, 0.7037, 0.9972], ["Si", 0.2449, 0.5321, 0.0033], ["Si", 0.4864, 0.2202, 0.9948], ["Si", 0.7105, 0.011, 0.9896], ["Si", 0.471, 0.7745, 0.9986], ["Si", 0.768, 0.4757, 0.0061], ["Mg", 0.7272, 0.7688, 0.8525], ["O", 0.9703, 0.5122, 0.7325], ["O", 0.9272, 0.9761, 0.7382], ["Mg", 0.0539, 0.541, 0.6726], ["Mg", 0.4465, 0.7408, 0.6853], ["O", 0.2833, 0.3037, 0.4647], ["Hf", 0.6114, 0.234, 0.688], ["Hf", 0.8584, 0.6419, 0.7607], ["N", 0.4197, 0.6342, 0.5911], ["Hf", 0.6662, 0.8855, 0.7017], ["O", 0.5008, 0.4968, 0.467], ["Mg", 0.3815, 0.289, 0.5564], ["O", 0.8407, 0.5313, 0.8127], ["N", 0.0501, 0.9464, 0.5712], ["Hf", 0.3654, 0.485, 0.7192], ["Mg", 0.0767, 0.5705, 0.5164], ["O", 0.7326, 0.7677, 0.4718], ["O", 0.4072, 0.929, 0.8971], ["Mg", 0.1121, 0.2634, 0.675], ["O", 0.39, 0.5813, 0.7725], ["O", 0.1282, 0.1413, 0.4456], ["N", 0.4056, 0.2401, 0.9484], ["N", 0.0105, 0.7368, 0.7862], ["Hf", 0.4914, 0.289, 0.8903], ["N", 0.5157, 0.8135, 0.7387], ["Mg", 0.8983, 0.2764, 0.9216], ["N", 0.0188, 0.3843, 0.6378], ["O", 0.3341, 0.4969, 0.9621], ["Mg", 0.1172, 0.3179, 0.5846], ["Mg", 0.8509, 0.2109, 0.828], ["Mg", 0.6255, 0.4101, 0.7778], ["O", 0.1095, 0.8669, 0.8857], ["O", 0.6359, 0.1282, 0.4413], ["O", 0.1677, 0.4882, 0.815], ["Hf", 0.3852, 0.0504, 0.8446], ["Mg", 0.3746, 0.2091, 0.7459], ["O", 0.2205, 0.1796, 0.7776], ["Mg", 0.8822, 0.3399, 0.7422], ["Mg", 0.8572, 0.083, 0.69], ["N", 0.5721, 0.8512, 0.6474], ["O", 0.151, 0.6573, 0.5659], ["Mg", 0.2399, 0.9434, 0.915], ["Mg", 0.9249, 0.0583, 0.5394], ["O", 0.3467, 0.9367, 0.5664], ["Mg", 0.3126, 0.0093, 0.6748], ["Hf", 0.0946, 0.0693, 0.752], ["O", 0.705, 0.5722, 0.9725], ["Mg", 0.7567, 0.0243, 0.8805], ["O", 0.2119, 0.0459, 0.9644], ["N", 0.208, 0.1271, 0.6405], ["O", 0.4234, 0.4538, 0.5367], ["Mg", 0.7233, 0.749, 0.9489], ["O", 0.2693, 0.3372, 0.7029], ["Mg", 0.1668, 0.7807, 0.684], ["Mg", 0.1254, 0.5915, 0.7643], ["O", 0.6797, 0.0745, 0.7197], ["N", 0.134, 0.6166, 0.9771], ["O", 0.0507, 0.9992, 0.8097], ["O", 0.8016, 0.9378, 0.6578], ["Hf", 0.2176, 0.2181, 0.9311], ["Mg", 0.3515, 0.2527, 0.6508], ["O", 0.3087, 0.38, 0.6091], ["Hf", 0.8343, 0.3797, 0.6341], ["Mg", 0.2672, 0.5297, 0.5758], ["Hf", 0.5557, 0.6827, 0.7849], ["O", 0.9756, 0.4414, 0.4763], ["O", 0.3694, 0.3243, 0.846], ["O", 0.2176, 0.9508, 0.7259], ["Mg", 0.3839, 0.9284, 0.7615], ["O", 0.6702, 0.5681, 0.7526], ["Hf", 0.0162, 0.7691, 0.5805], ["O", 0.8657, 0.8792, 0.8622], ["O", 0.0302, 0.7167, 0.6484], ["O", 0.0429, 0.229, 0.9579], ["Mg", 0.6753, 0.5479, 0.6919], ["Mg", 0.4687, 0.4749, 0.6206], ["Mg", 0.1451, 0.8364, 0.824], ["Mg", 0.9637, 0.7692, 0.8974], ["O", 0.4387, 0.1342, 0.6917], ["N", 0.7073, 0.9414, 0.9418], ["N", 0.8738, 0.3882, 0.9785], ["N", 0.7388, 0.0513, 0.5583], ["O", 0.3161, 0.8335, 0.6549], ["N", 0.3591, 0.7153, 0.4867], ["Mg", 0.4447, 0.7559, 0.8884], ["O", 0.757, 0.1967, 0.6468], ["Mg", 0.6746, 0.2123, 0.586], ["Hf", 0.442, 0.8125, 0.6014], ["O", 0.5004, 0.3454, 0.7367], ["Mg", 0.6155, 0.0889, 0.5123], ["Mg", 0.8736, 0.3448, 0.5203], ["O", 0.7474, 0.777, 0.7905], ["Hf", 0.9896, 0.4718, 0.8413], ["O", 0.5353, 0.3083, 0.6362], ["O", 0.5463, 0.2334, 0.5402], ["O", 0.4853, 0.5584, 0.6792], ["Mg", 0.415, 0.8798, 0.5122], ["Mg", 0.3108, 0.4658, 0.4864], ["Hf", 0.2023, 0.0407, 0.5834], ["O", 0.563, 0.509, 0.8254], ["O", 0.8936, 0.1397, 0.8843], ["O", 0.5954, 0.4239, 0.9095], ["N", 0.5713, 0.8023, 0.5504], ["O", 0.94, 0.68, 0.5255], ["O", 0.7652, 0.6559, 0.8958], ["O", 0.311, 0.9013, 0.8167], ["O", 0.9958, 0.2301, 0.5399], ["O", 0.6648, 0.5573, 0.5286], ["O", 0.4619, 0.0844, 0.7853], ["Mg", 0.5285, 0.5304, 0.9529], ["Mg", 0.6436, 0.1178, 0.7818], ["O", 0.2384, 0.1848, 0.5485], ["O", 0.744, 0.2786, 0.7837], ["Mg", 0.5966, 0.3889, 0.5123], ["N", 0.5582, 0.1241, 0.8732], ["O", 0.7775, 0.7312, 0.7072], ["O", 0.0035, 0.3011, 0.8187], ["O", 0.4872, 0.9967, 0.4765], ["O", 0.9933, 0.2002, 0.7179], ["Mg", 0.191, 0.2865, 0.828], ["N", 0.822, 0.7756, 0.589], ["Hf", 0.1981, 0.5512, 0.9151], ["N", 0.2243, 0.1188, 0.8782], ["Mg", 0.5348, 0.0223, 0.9274], ["Mg", 0.3685, 0.5048, 0.8301], ["O", 0.3298, 0.6193, 0.8801], ["O", 0.7417, 0.3075, 0.4779], ["Hf", 0.7615, 0.7105, 0.5314], ["O", 0.5135, 0.7179, 0.952], ["O", 0.774, 0.0449, 0.814], ["O", 0.2125, 0.6059, 0.7076], ["O", 0.7413, 0.3714, 0.6997], ["O", 0.9496, 0.0061, 0.479], ["O", 0.8624, 0.4124, 0.8854], ["O", 0.1753, 0.4261, 0.5331], ["O", 0.3672, 0.8811, 0.9863], ["O", 0.1643, 0.3784, 0.9009], ["Hf", 0.4902, 0.6312, 0.5302], ["Hf", 0.8873, 0.9066, 0.795], ["Mg", 0.8469, 0.7239, 0.6505], ["Mg", 0.7036, 0.5022, 0.8655], ["Mg", 0.8733, 0.5447, 0.9303], ["O", 0.5542, 0.7638, 0.8417], ["O", 0.7805, 0.3574, 0.5745], ["O", 0.7872, 0.5524, 0.6445], ["O", 0.5957, 0.1176, 0.9817], ["Hf", 0.7134, 0.9167, 0.6009], ["N", 0.1568, 0.5889, 0.4534], ["Mg", 0.0372, 0.036, 0.8706], ["O", 0.0309, 0.5972, 0.8913], ["O", 0.9199, 0.7326, 0.9579], ["Mg", 0.1375, 0.2619, 0.504]]}, "definitions": "The barrier for holes is the channel's valence edge less the insulator's, and that for electrons is the insulator's conduction edge less the channel's. By our own rule, the glass's valence edge passes over one filled level for every 20 anions, which in oxides usually puts it 0.2 to 0.7 eV under the highest, and with nitrogen can put it further. Its conduction edge passes over up to as many empty levels that are spread over fewer than ten atoms.", "run_times": ["r²SCAN and HSE06 on the channel's crystal in our DFT code (8 atoms): 26 s on 16 vCPUs (Intel Xeon).", "melt, quench and vibrations of the glass with PET-MAD, 6 runs (124 atoms): 1,098 to 3,305 s each on 4 vCPUs (AMD EPYC, Intel Xeon).", "r²SCAN relaxation of the glass in our DFT code, 6 runs (124 atoms): 151 to 532 s each on 16 vCPUs (AMD EPYC, Intel Xeon).", "levels of the glass in our DFT code, once with HSE06 and twice with dielectric-dependent PBE0, 6 runs (124 atoms): 414 to 1,135 s each on 16 vCPUs (AMD EPYC, Intel Xeon).", "melt and quench of the insulator on the channel with PET-MAD, 10 runs (240 atoms): 863 to 1,317 s each on 16 vCPUs (AMD EPYC, Intel Xeon).", "r²SCAN relaxation of the stack in our DFT code, 10 runs (240 atoms): 145 to 435 s each on 16 vCPUs (AMD EPYC, Intel Xeon)."]}